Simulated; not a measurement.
{"formula": "AlSb", "space_group": "F-43m", "property": "the elastic constants, and the bulk, shear and Young's moduli", "method": {"name": "small strains, starting from the crystal as relaxed in optB86b-vdW", "program": "VASP 6.6.1", "run_in": "optB86b-vdW", "as_run": ["VASP strained the relaxed crystal, in optB86b-vdW."], "in_general": "The cell is strained slightly along each independent direction, its atoms are relaxed, and the elastic constants are read from the stresses, in the ground state's own method and magnetic order. The moduli are Hill's means for a dense polycrystal at 0 K. They say how a perfect crystal gives at first, and nothing of when it yields or breaks. Our DFT code, VASP or ABINIT gives the forces and stresses, and our own scripts fit the constants to them. Outside our DFT code they also relax the atoms, and they correct VASP's stress for its cutoff."}, "notes": ["VASP strained the relaxed crystal, in optB86b-vdW."], "structure": {"cell": {"a": 6.188}, "sites": [["Al", "4a", 0, 0, 0], ["Sb", "4c", 0.25, 0.25, 0.25]], "relaxed_in": "optB86b-vdW", "starting_structure": "a measured one from the Crystallography Open Database"}, "values": {"bulk_modulus_in_GPa": 53, "shear_modulus_in_GPa": 29, "Young's_modulus_in_GPa": 74}, "notes_on_the_results": {"notes": ["Elastic constants in GPa (atoms relaxed under strains of about 1%): C₁₁ = 79.5, C₁₂ = 39.2, C₄₄ = 37.6.", "A polycrystal, by Hill's mean: bulk modulus 52.6 GPa, shear modulus 29.3 GPa, Young's modulus 74.1 GPa, Poisson's ratio 0.27."]}, "run_times": {"this_calculation": ["The learned potential PET-OMat, finite-difference Hessian to precondition DFT's relaxation, 2 runs (2 atoms): 9 to 10 s each on 4 vCPUs (AMD EPYC).", "VASP, optB86b-vdW relaxation in a fixed cell for the elastic constants, 2 runs (2 atoms, 7×7×7 k-mesh, 2 steps): 20 to 40 s each on 16 vCPUs (AMD EPYC).", "Together these used 17 vCPU-minutes."]}}